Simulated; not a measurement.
{"series": "Oxygen vacancies in amorphous In–Ga–Zn oxide (In:Ga:Zn = 2:3:1)", "what_changes": "the site, named by the metals about the O that was taken out", "about": "These values are gathered from the members' own records, and the series may have further members that aren't given here. A pair of members is compared in the methods that have both. The methods disagree on it if two put it in opposite orders, each by more than any stated margin, and it's otherwise too close to tell if one is within that margin. Signs are counted likewise. A percentage is null where the mean size is within the margin. Agreement between methods doesn't show that they're right.", "quantities": [{"quantity": "the level (+2/0) from the conduction edge, in eV", "methods_and_checks": ["Plane-wave PAW DFT, in periodic amorphous cells of about 72 metal atoms that a learned potential quenched and r²SCAN relaxed. r²SCAN found the structures, and the hybrids are single points there. DD-PBE0 has 1/ε∞ of exact exchange, and HISS is a double range-separated hybrid. \"HSE06, relaxed\" is no single point, but has each structure converged again in HSE06. At each charge DFT relaxed starting structures about the site, and for a full shell that stayed there a learned potential proposed more. The lowest form at the site was taken, which needn't be the lowest in the cell. Where hops were searched, it then settled, step by step, into any lower minimum that it reaches with its electrons kept, either over less than 0.2 eV or, if that minimum is no hop away, by a way no higher than its lowest hop. Values are for the settled form unless they say otherwise. A vacancy lies at that O site of the perfect film which is left over when all O are matched to those by the least movement, so it can move while trapped electrons stay on some of the same metals. An ionised one often settles at another site, and its main level then includes that move. Annealing, which wasn't done, would let an ionised one find lower sites and the glass close up further about it, and so raise its levels. A formation energy has the Fermi level at the conduction edge, counts O from ½O₂ and H from ½H₂ at rest, and has Kumagai and Oba's correction for a charge's images. A level (q/q′) is the Fermi level at which those charges tie. Levels are counted from the same method's conduction edge in the perfect cell, with its atoms at rest, so a negative one is in the gap and a positive one in the band. A site that has no such form, as one that traps nothing, has no value. From each method's conduction edge, 29 levels lay on average 0.57 eV higher in r²SCAN than in the RPA with G₀W₀'s edge, and 0.40 higher in HSE06 (19 and 14% of G₀W₀'s gap). DD-PBE0's and HISS's differed from the RPA's by 2 and 5% of it (root mean squares), though their gaps are 17% wider. In a larger sample r²SCAN's offset from the RPA was about 60% greater in Ga₂O₃ than in In-rich films, and HSE06's 35% (from seven and eight levels), so both probably understate a fall in levels with Ga. Shallow forms may ionise in a larger cell, and are commonest in films with little Ga. We found no measured thermodynamic level or formation energy of this defect in an amorphous film, so those and their trends with composition are unchecked. In crystalline ZnO, each method makes the vacancy deep, with no stable +1 charge, as is observed. Its filled level's depth there was 32% (1.0 eV) less than its absorption peak's energy in HSE06, which misses our bar of 0.8 eV, and 9 to 11% less in DD-PBE0 and HISS. With no bar set, 53 neutral vacancies' filled levels in amorphous InGaZnO₄ were compared with the mean optical depths of states in two sorts of transistor, which were put down to vacancies only by comparison with DFT. On average HSE06's were 17 and 31% too shallow, DD-PBE0's 36 and 13% too deep, and HISS's within 15%. HSE06's gap of amorphous InGaZnO₄ is 21% under measured ones, and DD-PBE0's and HISS's are 8 to 9% over."], "members": [{"member": "cell 1, site 162 (InGa2)", "r²SCAN": 0.13, "HSE06": 0.0, "DD-PBE0": -0.41, "HISS": -0.3, "HSE06, relaxed": -0.01}, {"member": "cell 1, site 167 (InGa2Zn)", "r²SCAN": 0.06, "HSE06": -0.18, "DD-PBE0": -0.6, "HISS": -0.54, "HSE06, relaxed": -0.22}, {"member": "cell 1, site 82 (In2GaZn)", "r²SCAN": 0.55, "HSE06": 0.33, "DD-PBE0": -0.09, "HISS": 0.04, "HSE06, relaxed": 0.31}, {"member": "cell 1, site 86 (InGa2)", "note": "Its defect led to a lower form of the cell.", "r²SCAN": 0.59, "DD-PBE0": 0.01, "HISS": 0.15, "HSE06, relaxed": 0.38}, {"member": "cell 2, site 117 (InGa2)", "note": "Its defect led to a lower form of the cell.", "r²SCAN": 0.5, "HSE06": 0.31, "DD-PBE0": -0.1, "HISS": 0.02, "HSE06, relaxed": 0.26}, {"member": "cell 2, site 132 (InGaZn)", "r²SCAN": 0.01, "DD-PBE0": -0.74, "HISS": -0.68, "HSE06, relaxed": -0.36}, {"member": "cell 2, site 158 (In2Ga)", "note": "Its trapped form is shallow in r²SCAN.", "r²SCAN": 0.27, "HSE06": 0.14, "DD-PBE0": -0.23, "HISS": -0.03, "HSE06, relaxed": 0.1}, {"member": "cell 2, site 93 (InGa2)", "r²SCAN": 0.36, "HSE06": 0.16, "HISS": -0.14, "HSE06, relaxed": 0.12}, {"member": "cell 3, site 101 (Ga2Zn)", "r²SCAN": 0.53, "HSE06": 0.33, "DD-PBE0": -0.07, "HISS": 0.07, "HSE06, relaxed": 0.28}, {"member": "cell 3, site 127 (InGa2Zn)", "r²SCAN": 1.17, "HSE06": 0.97, "DD-PBE0": 0.56, "HISS": 0.71, "HSE06, relaxed": 0.9}, {"member": "cell 3, site 137 (InGaZn2)", "r²SCAN": 0.38, "HSE06": 0.14, "DD-PBE0": -0.3, "HISS": -0.29, "HSE06, relaxed": 0.1}, {"member": "cell 3, site 169 (InGa2)", "r²SCAN": 0.22, "HSE06": 0.02, "DD-PBE0": -0.38, "HISS": -0.19, "HSE06, relaxed": -0.06}, {"member": "cell 4, site 146 (In2Ga2)", "r²SCAN": 1.25, "HSE06": 0.94, "DD-PBE0": 0.52, "HISS": 0.59, "HSE06, relaxed": 0.93}, {"member": "cell 4, site 163 (In2GaZn)", "r²SCAN": -0.15, "DD-PBE0": -0.84, "HISS": -0.77, "HSE06, relaxed": -0.47}, {"member": "cell 4, site 168 (In2Ga)", "r²SCAN": -0.73, "HSE06": -0.95, "DD-PBE0": -1.37, "HISS": -1.23, "HSE06, relaxed": -0.97}, {"member": "cell 4, site 97 (In3Ga)", "r²SCAN": 0.48, "HSE06": 0.31, "DD-PBE0": -0.06, "HISS": 0.21, "HSE06, relaxed": 0.26}, {"member": "cell 5, site 104 (In2Ga2)", "note": "Its defect led to a lower form of the cell.", "r²SCAN": -0.09, "DD-PBE0": -0.74, "HISS": -0.69, "HSE06, relaxed": -0.35}, {"member": "cell 5, site 122 (InGa2)", "r²SCAN": 0.38, "HSE06": 0.18, "DD-PBE0": -0.26, "HISS": -0.24, "HSE06, relaxed": 0.15}, {"member": "cell 5, site 133 (In2GaZn)", "r²SCAN": 0.67, "HSE06": 0.47, "DD-PBE0": 0.06, "HISS": 0.16, "HSE06, relaxed": 0.45}, {"member": "cell 5, site 98 (In3)", "r²SCAN": 0.17, "HSE06": -0.05, "DD-PBE0": -0.49, "HISS": -0.47, "HSE06, relaxed": -0.08}, {"member": "cell 6, site 103 (InGa2)", "note": "Its defect led to a lower form of the cell.", "r²SCAN": -0.24, "DD-PBE0": -0.84, "HISS": -0.68, "HSE06, relaxed": -0.45}, {"member": "cell 6, site 116 (Ga2Zn)", "r²SCAN": 0.0, "HSE06": -0.17, "DD-PBE0": -0.61, "HISS": -0.57, "HSE06, relaxed": -0.19}, {"member": "cell 6, site 147 (InGa2)", "r²SCAN": 0.15, "HSE06": 0.0, "DD-PBE0": -0.41, "HISS": -0.27, "HSE06, relaxed": -0.03}, {"member": "cell 6, site 72 (InGa2)", "r²SCAN": -0.04, "HSE06": -0.21, "DD-PBE0": -0.63, "HISS": -0.51}, {"member": "cell 7, site 124 (InGa2)", "r²SCAN": -0.54, "HSE06": -0.8, "DD-PBE0": -1.24, "HISS": -1.26, "HSE06, relaxed": -0.85}, {"member": "cell 7, site 160 (In2GaZn)", "r²SCAN": 0.59, "HSE06": 0.39, "DD-PBE0": -0.02, "HISS": 0.08}, {"member": "cell 7, site 93 (In3)", "r²SCAN": 0.33, "HSE06": 0.13, "DD-PBE0": -0.28, "HISS": -0.13, "HSE06, relaxed": 0.06}, {"member": "cell 7, site 98 (Ga2Zn)", "note": "Its defect led to a lower form of the cell.", "HSE06": 0.15, "HISS": -0.14, "HSE06, relaxed": 0.1}, {"member": "cell 8, site 117 (In2Ga2)", "r²SCAN": 0.68, "HSE06": 0.46, "DD-PBE0": 0.04, "HISS": 0.07, "HSE06, relaxed": 0.4}, {"member": "cell 8, site 119 (InGaZn)", "r²SCAN": 0.33, "HSE06": 0.1, "DD-PBE0": -0.31, "HISS": -0.22, "HSE06, relaxed": 0.06}, {"member": "cell 8, site 137 (In2Ga2)", "r²SCAN": 0.79, "HSE06": 0.57, "DD-PBE0": 0.16, "HISS": 0.26, "HSE06, relaxed": 0.53}, {"member": "cell 8, site 164 (In2Ga)", "r²SCAN": 0.52, "HSE06": 0.35, "DD-PBE0": -0.06, "HISS": 0.07, "HSE06, relaxed": 0.27}]}, {"quantity": "the level (+2/0) from the conduction edge once each charge has made the most downhill of its lowest few hops, if any, in eV", "methods_and_checks": ["Plane-wave PAW DFT, in periodic amorphous cells of about 72 metal atoms that a learned potential quenched and r²SCAN relaxed. r²SCAN found the structures, and the hybrids are single points there. DD-PBE0 has 1/ε∞ of exact exchange, and HISS is a double range-separated hybrid. \"HSE06, relaxed\" is no single point, but has each structure converged again in HSE06. At each charge DFT relaxed starting structures about the site, and for a full shell that stayed there a learned potential proposed more. The lowest form at the site was taken, which needn't be the lowest in the cell. Where hops were searched, it then settled, step by step, into any lower minimum that it reaches with its electrons kept, either over less than 0.2 eV or, if that minimum is no hop away, by a way no higher than its lowest hop. Values are for the settled form unless they say otherwise. A vacancy lies at that O site of the perfect film which is left over when all O are matched to those by the least movement, so it can move while trapped electrons stay on some of the same metals. An ionised one often settles at another site, and its main level then includes that move. Annealing, which wasn't done, would let an ionised one find lower sites and the glass close up further about it, and so raise its levels. A formation energy has the Fermi level at the conduction edge, counts O from ½O₂ and H from ½H₂ at rest, and has Kumagai and Oba's correction for a charge's images. A level (q/q′) is the Fermi level at which those charges tie. Levels are counted from the same method's conduction edge in the perfect cell, with its atoms at rest, so a negative one is in the gap and a positive one in the band. A site that has no such form, as one that traps nothing, has no value. From each method's conduction edge, 29 levels lay on average 0.57 eV higher in r²SCAN than in the RPA with G₀W₀'s edge, and 0.40 higher in HSE06 (19 and 14% of G₀W₀'s gap). DD-PBE0's and HISS's differed from the RPA's by 2 and 5% of it (root mean squares), though their gaps are 17% wider. In a larger sample r²SCAN's offset from the RPA was about 60% greater in Ga₂O₃ than in In-rich films, and HSE06's 35% (from seven and eight levels), so both probably understate a fall in levels with Ga. Shallow forms may ionise in a larger cell, and are commonest in films with little Ga. We found no measured thermodynamic level or formation energy of this defect in an amorphous film, so those and their trends with composition are unchecked. In crystalline ZnO, each method makes the vacancy deep, with no stable +1 charge, as is observed. Its filled level's depth there was 32% (1.0 eV) less than its absorption peak's energy in HSE06, which misses our bar of 0.8 eV, and 9 to 11% less in DD-PBE0 and HISS. With no bar set, 53 neutral vacancies' filled levels in amorphous InGaZnO₄ were compared with the mean optical depths of states in two sorts of transistor, which were put down to vacancies only by comparison with DFT. On average HSE06's were 17 and 31% too shallow, DD-PBE0's 36 and 13% too deep, and HISS's within 15%. HSE06's gap of amorphous InGaZnO₄ is 21% under measured ones, and DD-PBE0's and HISS's are 8 to 9% over."], "members": [{"member": "cell 1, site 162 (InGa2)", "r²SCAN": 0.17, "HSE06": -0.04, "DD-PBE0": -0.46, "HISS": -0.39, "HSE06, relaxed": -0.05}, {"member": "cell 1, site 167 (InGa2Zn)", "r²SCAN": 0.06, "HSE06": -0.18, "DD-PBE0": -0.6, "HISS": -0.54, "HSE06, relaxed": -0.22}, {"member": "cell 1, site 82 (In2GaZn)", "r²SCAN": 0.55, "HSE06": 0.33, "DD-PBE0": -0.09, "HISS": 0.04, "HSE06, relaxed": 0.31}, {"member": "cell 1, site 86 (InGa2)", "note": "Its defect led to a lower form of the cell.", "r²SCAN": 0.59, "DD-PBE0": 0.01, "HISS": 0.15, "HSE06, relaxed": 0.38}, {"member": "cell 2, site 117 (InGa2)", "note": "Its defect led to a lower form of the cell.", "r²SCAN": 0.5, "HSE06": 0.31, "DD-PBE0": -0.1, "HISS": 0.02, "HSE06, relaxed": 0.26}, {"member": "cell 2, site 132 (InGaZn)", "r²SCAN": 0.68, "HSE06": 0.46, "DD-PBE0": 0.04, "HISS": 0.16}, {"member": "cell 2, site 158 (In2Ga)", "note": "Its trapped form is shallow in r²SCAN.", "r²SCAN": 0.27, "HSE06": 0.14, "DD-PBE0": -0.23, "HISS": -0.03, "HSE06, relaxed": 0.1}, {"member": "cell 2, site 93 (InGa2)", "r²SCAN": 0.53, "HSE06": 0.37, "DD-PBE0": -0.02, "HISS": 0.15, "HSE06, relaxed": 0.34}, {"member": "cell 3, site 101 (Ga2Zn)", "r²SCAN": 0.53, "HSE06": 0.33, "DD-PBE0": -0.07, "HISS": 0.07, "HSE06, relaxed": 0.28}, {"member": "cell 3, site 127 (InGa2Zn)", "r²SCAN": 1.17, "HSE06": 0.97, "DD-PBE0": 0.56, "HISS": 0.71, "HSE06, relaxed": 0.9}, {"member": "cell 3, site 137 (InGaZn2)", "HSE06": 0.07, "DD-PBE0": -0.35, "HISS": -0.29, "HSE06, relaxed": 0.01}, {"member": "cell 3, site 169 (InGa2)", "r²SCAN": 0.34, "HSE06": 0.23, "DD-PBE0": -0.15, "HISS": 0.06, "HSE06, relaxed": 0.16}, {"member": "cell 4, site 146 (In2Ga2)", "r²SCAN": 0.63, "DD-PBE0": -0.2, "HISS": -0.24, "HSE06, relaxed": 0.24}, {"member": "cell 4, site 163 (In2GaZn)", "r²SCAN": 0.12, "HSE06": -0.1, "DD-PBE0": -0.5, "HISS": -0.38, "HSE06, relaxed": -0.14}, {"member": "cell 4, site 168 (In2Ga)", "r²SCAN": -0.53, "HSE06": -0.74, "DD-PBE0": -1.14, "HISS": -0.96, "HSE06, relaxed": -0.78}, {"member": "cell 4, site 97 (In3Ga)", "r²SCAN": 0.48, "HSE06": 0.31, "DD-PBE0": -0.06, "HISS": 0.21, "HSE06, relaxed": 0.26}, {"member": "cell 5, site 104 (In2Ga2)", "note": "Its defect led to a lower form of the cell.", "r²SCAN": 0.35, "HSE06": 0.15, "DD-PBE0": -0.27, "HISS": -0.19, "HSE06, relaxed": 0.13}, {"member": "cell 5, site 122 (InGa2)", "r²SCAN": 0.34, "HSE06": 0.12, "DD-PBE0": -0.29, "HISS": -0.18, "HSE06, relaxed": 0.09}, {"member": "cell 5, site 133 (In2GaZn)", "r²SCAN": 0.74, "HSE06": 0.59, "DD-PBE0": 0.17, "HISS": 0.3, "HSE06, relaxed": 0.57}, {"member": "cell 5, site 98 (In3)", "r²SCAN": 0.17, "HSE06": -0.05, "DD-PBE0": -0.49, "HISS": -0.47, "HSE06, relaxed": -0.08}, {"member": "cell 6, site 103 (InGa2)", "note": "Its defect led to a lower form of the cell.", "r²SCAN": 0.03, "HSE06": -0.19, "DD-PBE0": -0.6, "HISS": -0.47, "HSE06, relaxed": -0.22}, {"member": "cell 6, site 116 (Ga2Zn)", "r²SCAN": 0.58, "HSE06": 0.38, "DD-PBE0": -0.04, "HISS": 0.04, "HSE06, relaxed": 0.34}, {"member": "cell 6, site 147 (InGa2)", "r²SCAN": 0.15, "HSE06": 0.0, "DD-PBE0": -0.41, "HISS": -0.27, "HSE06, relaxed": -0.03}, {"member": "cell 6, site 72 (InGa2)", "r²SCAN": 0.14, "HSE06": -0.01, "HISS": -0.35, "HSE06, relaxed": -0.05}, {"member": "cell 7, site 124 (InGa2)", "r²SCAN": -0.23, "HSE06": -0.46, "DD-PBE0": -0.88, "HISS": -0.83, "HSE06, relaxed": -0.51}, {"member": "cell 7, site 160 (In2GaZn)", "r²SCAN": 0.59, "HSE06": 0.39, "DD-PBE0": -0.02, "HISS": 0.08}, {"member": "cell 7, site 93 (In3)", "r²SCAN": 0.7, "HSE06": 0.47, "DD-PBE0": 0.05, "HISS": 0.11}, {"member": "cell 7, site 98 (Ga2Zn)", "note": "Its defect led to a lower form of the cell.", "r²SCAN": 0.58, "HSE06": 0.45, "DD-PBE0": 0.06, "HISS": 0.22, "HSE06, relaxed": 0.41}, {"member": "cell 8, site 117 (In2Ga2)", "r²SCAN": 0.71, "HSE06": 0.49, "DD-PBE0": 0.08, "HISS": 0.19}, {"member": "cell 8, site 119 (InGaZn)", "r²SCAN": 0.72, "HSE06": 0.46, "DD-PBE0": 0.04, "HISS": 0.13, "HSE06, relaxed": 0.41}, {"member": "cell 8, site 137 (In2Ga2)", "r²SCAN": 0.79, "HSE06": 0.57, "DD-PBE0": 0.16, "HISS": 0.26, "HSE06, relaxed": 0.53}, {"member": "cell 8, site 164 (In2Ga)", "r²SCAN": 0.34, "HSE06": 0.09, "DD-PBE0": -0.34, "HISS": -0.3, "HSE06, relaxed": 0.06}]}, {"quantity": "the level (+2/0) from the conduction edge with both charges at the chosen site, before any settling elsewhere, in eV", "methods_and_checks": ["Plane-wave PAW DFT, in periodic amorphous cells of about 72 metal atoms that a learned potential quenched and r²SCAN relaxed. r²SCAN found the structures, and the hybrids are single points there. DD-PBE0 has 1/ε∞ of exact exchange, and HISS is a double range-separated hybrid. \"HSE06, relaxed\" is no single point, but has each structure converged again in HSE06. At each charge DFT relaxed starting structures about the site, and for a full shell that stayed there a learned potential proposed more. The lowest form at the site was taken, which needn't be the lowest in the cell. Where hops were searched, it then settled, step by step, into any lower minimum that it reaches with its electrons kept, either over less than 0.2 eV or, if that minimum is no hop away, by a way no higher than its lowest hop. Values are for the settled form unless they say otherwise. A vacancy lies at that O site of the perfect film which is left over when all O are matched to those by the least movement, so it can move while trapped electrons stay on some of the same metals. An ionised one often settles at another site, and its main level then includes that move. Annealing, which wasn't done, would let an ionised one find lower sites and the glass close up further about it, and so raise its levels. A formation energy has the Fermi level at the conduction edge, counts O from ½O₂ and H from ½H₂ at rest, and has Kumagai and Oba's correction for a charge's images. A level (q/q′) is the Fermi level at which those charges tie. Levels are counted from the same method's conduction edge in the perfect cell, with its atoms at rest, so a negative one is in the gap and a positive one in the band. A site that has no such form, as one that traps nothing, has no value. From each method's conduction edge, 29 levels lay on average 0.57 eV higher in r²SCAN than in the RPA with G₀W₀'s edge, and 0.40 higher in HSE06 (19 and 14% of G₀W₀'s gap). DD-PBE0's and HISS's differed from the RPA's by 2 and 5% of it (root mean squares), though their gaps are 17% wider. In a larger sample r²SCAN's offset from the RPA was about 60% greater in Ga₂O₃ than in In-rich films, and HSE06's 35% (from seven and eight levels), so both probably understate a fall in levels with Ga. Shallow forms may ionise in a larger cell, and are commonest in films with little Ga. We found no measured thermodynamic level or formation energy of this defect in an amorphous film, so those and their trends with composition are unchecked. In crystalline ZnO, each method makes the vacancy deep, with no stable +1 charge, as is observed. Its filled level's depth there was 32% (1.0 eV) less than its absorption peak's energy in HSE06, which misses our bar of 0.8 eV, and 9 to 11% less in DD-PBE0 and HISS. With no bar set, 53 neutral vacancies' filled levels in amorphous InGaZnO₄ were compared with the mean optical depths of states in two sorts of transistor, which were put down to vacancies only by comparison with DFT. On average HSE06's were 17 and 31% too shallow, DD-PBE0's 36 and 13% too deep, and HISS's within 15%. HSE06's gap of amorphous InGaZnO₄ is 21% under measured ones, and DD-PBE0's and HISS's are 8 to 9% over."], "members": [{"member": "cell 1, site 162 (InGa2)", "r²SCAN": 0.13, "HSE06": 0.0, "DD-PBE0": -0.41, "HISS": -0.3, "HSE06, relaxed": -0.01}, {"member": "cell 1, site 167 (InGa2Zn)", "r²SCAN": 0.73, "HSE06": 0.56, "DD-PBE0": 0.16, "HISS": 0.33, "HSE06, relaxed": 0.52}, {"member": "cell 1, site 82 (In2GaZn)", "r²SCAN": 0.55, "HSE06": 0.33, "DD-PBE0": -0.09, "HISS": 0.04, "HSE06, relaxed": 0.31}, {"member": "cell 1, site 86 (InGa2)", "note": "Its defect led to a lower form of the cell.", "r²SCAN": 0.59, "DD-PBE0": 0.01, "HISS": 0.15, "HSE06, relaxed": 0.38}, {"member": "cell 2, site 117 (InGa2)", "note": "Its defect led to a lower form of the cell.", "r²SCAN": 0.19, "HSE06": 0.05, "DD-PBE0": -0.36, "HISS": -0.19, "HSE06, relaxed": 0.01}, {"member": "cell 2, site 132 (InGaZn)", "r²SCAN": 0.01, "DD-PBE0": -0.74, "HISS": -0.68, "HSE06, relaxed": -0.36}, {"member": "cell 2, site 158 (In2Ga)", "note": "Its trapped form is shallow in r²SCAN.", "r²SCAN": 0.04, "HSE06": -0.12, "DD-PBE0": -0.5, "HSE06, relaxed": -0.16}, {"member": "cell 2, site 93 (InGa2)", "r²SCAN": 0.36, "HSE06": 0.16, "HISS": -0.14, "HSE06, relaxed": 0.12}, {"member": "cell 3, site 101 (Ga2Zn)", "r²SCAN": 0.53, "HSE06": 0.33, "DD-PBE0": -0.07, "HISS": 0.07, "HSE06, relaxed": 0.28}, {"member": "cell 3, site 127 (InGa2Zn)", "HSE06": 0.23, "DD-PBE0": -0.18, "HISS": -0.01, "HSE06, relaxed": 0.16}, {"member": "cell 3, site 137 (InGaZn2)", "r²SCAN": -0.21, "HSE06": -0.48, "DD-PBE0": -0.95, "HISS": -1.07, "HSE06, relaxed": -0.53}, {"member": "cell 3, site 169 (InGa2)", "r²SCAN": 0.22, "HSE06": 0.02, "DD-PBE0": -0.38, "HISS": -0.19, "HSE06, relaxed": -0.06}, {"member": "cell 4, site 146 (In2Ga2)", "r²SCAN": 0.09, "HSE06": -0.21, "DD-PBE0": -0.66, "HISS": -0.68, "HSE06, relaxed": -0.26}, {"member": "cell 4, site 163 (In2GaZn)", "r²SCAN": -0.15, "DD-PBE0": -0.84, "HISS": -0.77, "HSE06, relaxed": -0.47}, {"member": "cell 4, site 168 (In2Ga)", "r²SCAN": -0.73, "HSE06": -0.95, "DD-PBE0": -1.37, "HISS": -1.23, "HSE06, relaxed": -0.97}, {"member": "cell 4, site 97 (In3Ga)", "r²SCAN": 0.48, "HSE06": 0.31, "DD-PBE0": -0.06, "HISS": 0.21, "HSE06, relaxed": 0.26}, {"member": "cell 5, site 104 (In2Ga2)", "note": "Its defect led to a lower form of the cell.", "r²SCAN": -0.09, "DD-PBE0": -0.74, "HISS": -0.69, "HSE06, relaxed": -0.35}, {"member": "cell 5, site 122 (InGa2)", "r²SCAN": 0.11, "HSE06": -0.09, "DD-PBE0": -0.52, "HISS": -0.48, "HSE06, relaxed": -0.12}, {"member": "cell 5, site 133 (In2GaZn)", "r²SCAN": 0.67, "HSE06": 0.47, "DD-PBE0": 0.06, "HISS": 0.16, "HSE06, relaxed": 0.45}, {"member": "cell 5, site 98 (In3)", "r²SCAN": -0.18, "DD-PBE0": -0.86, "HISS": -0.87, "HSE06, relaxed": -0.45}, {"member": "cell 6, site 103 (InGa2)", "note": "Its defect led to a lower form of the cell.", "r²SCAN": -0.24, "DD-PBE0": -0.84, "HISS": -0.68, "HSE06, relaxed": -0.45}, {"member": "cell 6, site 116 (Ga2Zn)", "r²SCAN": 0.0, "HSE06": -0.17, "DD-PBE0": -0.61, "HISS": -0.57, "HSE06, relaxed": -0.19}, {"member": "cell 6, site 147 (InGa2)", "r²SCAN": -0.09, "DD-PBE0": -0.66, "HISS": -0.53, "HSE06, relaxed": -0.27}, {"member": "cell 6, site 72 (InGa2)", "r²SCAN": -0.04, "HSE06": -0.21, "DD-PBE0": -0.63, "HISS": -0.51}, {"member": "cell 7, site 124 (InGa2)", "r²SCAN": -0.54, "HSE06": -0.8, "DD-PBE0": -1.24, "HISS": -1.26, "HSE06, relaxed": -0.85}, {"member": "cell 7, site 160 (In2GaZn)", "r²SCAN": 0.59, "HSE06": 0.39, "DD-PBE0": -0.02, "HISS": 0.08}, {"member": "cell 7, site 93 (In3)", "r²SCAN": 0.14, "HSE06": -0.05, "DD-PBE0": -0.46, "HISS": -0.31, "HSE06, relaxed": -0.11}, {"member": "cell 7, site 98 (Ga2Zn)", "note": "Its defect led to a lower form of the cell.", "HSE06": 0.15, "HISS": -0.14, "HSE06, relaxed": 0.1}, {"member": "cell 8, site 117 (In2Ga2)", "r²SCAN": 0.09, "HSE06": -0.16, "DD-PBE0": -0.6, "HISS": -0.62, "HSE06, relaxed": -0.21}, {"member": "cell 8, site 119 (InGaZn)", "r²SCAN": -0.43, "HSE06": -0.64, "DD-PBE0": -1.05, "HISS": -0.95, "HSE06, relaxed": -0.68}, {"member": "cell 8, site 137 (In2Ga2)", "r²SCAN": 0.23, "HSE06": 0.03, "DD-PBE0": -0.38, "HISS": -0.29, "HSE06, relaxed": -0.02}, {"member": "cell 8, site 164 (In2Ga)", "r²SCAN": 0.28, "HSE06": 0.11, "DD-PBE0": -0.3, "HISS": -0.19, "HSE06, relaxed": 0.03}]}, {"quantity": "the formation energy at charge +2, in eV", "methods_and_checks": ["Plane-wave PAW DFT, in periodic amorphous cells of about 72 metal atoms that a learned potential quenched and r²SCAN relaxed. r²SCAN found the structures, and the hybrids are single points there. DD-PBE0 has 1/ε∞ of exact exchange, and HISS is a double range-separated hybrid. \"HSE06, relaxed\" is no single point, but has each structure converged again in HSE06. At each charge DFT relaxed starting structures about the site, and for a full shell that stayed there a learned potential proposed more. The lowest form at the site was taken, which needn't be the lowest in the cell. Where hops were searched, it then settled, step by step, into any lower minimum that it reaches with its electrons kept, either over less than 0.2 eV or, if that minimum is no hop away, by a way no higher than its lowest hop. Values are for the settled form unless they say otherwise. A vacancy lies at that O site of the perfect film which is left over when all O are matched to those by the least movement, so it can move while trapped electrons stay on some of the same metals. An ionised one often settles at another site, and its main level then includes that move. Annealing, which wasn't done, would let an ionised one find lower sites and the glass close up further about it, and so raise its levels. A formation energy has the Fermi level at the conduction edge, counts O from ½O₂ and H from ½H₂ at rest, and has Kumagai and Oba's correction for a charge's images. A level (q/q′) is the Fermi level at which those charges tie. Levels are counted from the same method's conduction edge in the perfect cell, with its atoms at rest, so a negative one is in the gap and a positive one in the band. A site that has no such form, as one that traps nothing, has no value. From each method's conduction edge, 29 levels lay on average 0.57 eV higher in r²SCAN than in the RPA with G₀W₀'s edge, and 0.40 higher in HSE06 (19 and 14% of G₀W₀'s gap). DD-PBE0's and HISS's differed from the RPA's by 2 and 5% of it (root mean squares), though their gaps are 17% wider. In a larger sample r²SCAN's offset from the RPA was about 60% greater in Ga₂O₃ than in In-rich films, and HSE06's 35% (from seven and eight levels), so both probably understate a fall in levels with Ga. Shallow forms may ionise in a larger cell, and are commonest in films with little Ga. We found no measured thermodynamic level or formation energy of this defect in an amorphous film, so those and their trends with composition are unchecked. In crystalline ZnO, each method makes the vacancy deep, with no stable +1 charge, as is observed. Its filled level's depth there was 32% (1.0 eV) less than its absorption peak's energy in HSE06, which misses our bar of 0.8 eV, and 9 to 11% less in DD-PBE0 and HISS. With no bar set, 53 neutral vacancies' filled levels in amorphous InGaZnO₄ were compared with the mean optical depths of states in two sorts of transistor, which were put down to vacancies only by comparison with DFT. On average HSE06's were 17 and 31% too shallow, DD-PBE0's 36 and 13% too deep, and HISS's within 15%. HSE06's gap of amorphous InGaZnO₄ is 21% under measured ones, and DD-PBE0's and HISS's are 8 to 9% over."], "members": [{"member": "cell 1, site 162 (InGa2)", "r²SCAN": 3.8, "HSE06": 3.9, "DD-PBE0": 4.81, "HISS": 4.98, "HSE06, relaxed": 3.92}, {"member": "cell 1, site 167 (InGa2Zn)", "r²SCAN": 2.74, "HSE06": 2.9, "DD-PBE0": 3.8, "HISS": 3.89, "HSE06, relaxed": 2.96}, {"member": "cell 1, site 82 (In2GaZn)", "r²SCAN": 2.33, "HSE06": 2.6, "DD-PBE0": 3.54, "HISS": 3.73, "HSE06, relaxed": 2.62}, {"member": "cell 1, site 86 (InGa2)", "note": "Its defect led to a lower form of the cell.", "r²SCAN": 2.21, "HSE06": 2.36, "DD-PBE0": 3.23, "HISS": 3.26, "HSE06, relaxed": 2.42}, {"member": "cell 2, site 117 (InGa2)", "note": "Its own metals are Ga2Zn. Its defect led to a lower form of the cell.", "r²SCAN": 2.79, "HSE06": 3.06, "DD-PBE0": 3.96, "HISS": 4.12, "HSE06, relaxed": 3.13}, {"member": "cell 2, site 132 (InGaZn)", "r²SCAN": 3.4, "HSE06": 3.78, "DD-PBE0": 4.67, "HISS": 4.85, "HSE06, relaxed": 3.85}, {"member": "cell 2, site 158 (In2Ga)", "note": "Its own metals are InGa2.", "r²SCAN": 2.58, "HSE06": 2.76, "DD-PBE0": 3.65, "HISS": 3.69, "HSE06, relaxed": 2.81}, {"member": "cell 2, site 93 (InGa2)", "r²SCAN": 2.38, "HSE06": 2.56, "DD-PBE0": 3.45, "HISS": 3.51, "HSE06, relaxed": 2.63}, {"member": "cell 3, site 101 (Ga2Zn)", "r²SCAN": 2.64, "HSE06": 2.76, "DD-PBE0": 3.59, "HISS": 3.51, "HSE06, relaxed": 2.89}, {"member": "cell 3, site 127 (InGa2Zn)", "note": "Its own metals are InGa2.", "r²SCAN": 2.05, "HSE06": 2.17, "DD-PBE0": 3.04, "HISS": 3.06, "HSE06, relaxed": 2.32}, {"member": "cell 3, site 137 (InGaZn2)", "note": "Its own metals are In2Ga2.", "r²SCAN": 3.1, "HSE06": 3.25, "DD-PBE0": 4.13, "HISS": 4.23, "HSE06, relaxed": 3.37}, {"member": "cell 3, site 169 (InGa2)", "r²SCAN": 3.19, "HSE06": 3.43, "DD-PBE0": 4.33, "HISS": 4.41, "HSE06, relaxed": 3.59}, {"member": "cell 4, site 146 (In2Ga2)", "r²SCAN": 1.83, "HSE06": 2.26, "DD-PBE0": 3.2, "HISS": 3.49, "HSE06, relaxed": 2.29}, {"member": "cell 4, site 163 (In2GaZn)", "r²SCAN": 3.6, "HSE06": 3.86, "DD-PBE0": 4.75, "HISS": 4.83, "HSE06, relaxed": 3.96}, {"member": "cell 4, site 168 (In2Ga)", "r²SCAN": 4.3, "HSE06": 4.53, "DD-PBE0": 5.42, "HISS": 5.49, "HSE06, relaxed": 4.57}, {"member": "cell 4, site 97 (In3Ga)", "r²SCAN": 2.54, "HSE06": 2.74, "DD-PBE0": 3.63, "HISS": 3.65, "HSE06, relaxed": 2.84}, {"member": "cell 5, site 104 (In2Ga2)", "note": "Its defect led to a lower form of the cell.", "r²SCAN": 4.73, "HSE06": 4.98, "DD-PBE0": 5.9, "HISS": 6.17, "HSE06, relaxed": 5.05}, {"member": "cell 5, site 122 (InGa2)", "note": "Its own metals are In4.", "r²SCAN": 3.29, "HSE06": 3.49, "DD-PBE0": 4.41, "HISS": 4.61, "HSE06, relaxed": 3.54}, {"member": "cell 5, site 133 (In2GaZn)", "r²SCAN": 2.06, "HSE06": 2.27, "DD-PBE0": 3.16, "HISS": 3.3, "HSE06, relaxed": 2.31}, {"member": "cell 5, site 98 (In3)", "note": "Its own metals are In4.", "r²SCAN": 2.96, "HSE06": 3.14, "DD-PBE0": 4.06, "HISS": 4.3, "HSE06, relaxed": 3.2}, {"member": "cell 6, site 103 (InGa2)", "note": "Its defect led to a lower form of the cell.", "r²SCAN": 4.38, "HSE06": 4.56, "DD-PBE0": 5.44, "HISS": 5.44, "HSE06, relaxed": 4.61}, {"member": "cell 6, site 116 (Ga2Zn)", "r²SCAN": 3.68, "HSE06": 3.93, "DD-PBE0": 4.87, "HISS": 5.12, "HSE06, relaxed": 3.96}, {"member": "cell 6, site 147 (InGa2)", "r²SCAN": 3.3, "HSE06": 3.46, "DD-PBE0": 4.33, "HISS": 4.39, "HSE06, relaxed": 3.51}, {"member": "cell 6, site 72 (InGa2)", "r²SCAN": 4.37, "HSE06": 4.56, "DD-PBE0": 5.48, "HISS": 5.63, "HSE06, relaxed": 4.63}, {"member": "cell 7, site 124 (InGa2)", "r²SCAN": 4.47, "HSE06": 4.82, "DD-PBE0": 5.76, "HISS": 6.15, "HSE06, relaxed": 4.94}, {"member": "cell 7, site 160 (In2GaZn)", "r²SCAN": 2.58, "HSE06": 2.77, "DD-PBE0": 3.66, "HISS": 3.8, "HSE06, relaxed": 2.91}, {"member": "cell 7, site 93 (In3)", "note": "Its own metals are InGaZn.", "r²SCAN": 2.51, "HSE06": 2.68, "DD-PBE0": 3.55, "HISS": 3.59, "HSE06, relaxed": 2.82}, {"member": "cell 7, site 98 (Ga2Zn)", "note": "Its defect led to a lower form of the cell.", "r²SCAN": 3.61, "HSE06": 3.87, "DD-PBE0": 4.78, "HISS": 5.04, "HSE06, relaxed": 3.95}, {"member": "cell 8, site 117 (In2Ga2)", "note": "Its own metals are InGa2Zn.", "r²SCAN": 2.71, "HSE06": 2.98, "DD-PBE0": 3.89, "HISS": 4.25, "HSE06, relaxed": 3.08}, {"member": "cell 8, site 119 (InGaZn)", "note": "Its own metals are In2GaZn.", "r²SCAN": 2.71, "HSE06": 2.93, "DD-PBE0": 3.84, "HISS": 4.0, "HSE06, relaxed": 3.02}, {"member": "cell 8, site 137 (In2Ga2)", "r²SCAN": 2.6, "HSE06": 2.8, "DD-PBE0": 3.69, "HISS": 3.8, "HSE06, relaxed": 2.9}, {"member": "cell 8, site 164 (In2Ga)", "note": "Its own metals are InGa2.", "r²SCAN": 2.36, "HSE06": 2.59, "DD-PBE0": 3.5, "HISS": 3.73, "HSE06, relaxed": 2.67}], "agreement": {"margin": 0.05, "all methods": {"on_each_member's_sign": {"agree": 32, "disagree": 0}, "on_each_pair's_order": {"agree": 442, "disagree": 18, "too_close_to_tell": 36}}, "HSE06 against r²SCAN": {"on_each_member's_sign": {"agree": 32, "disagree": 0}, "on_each_pair's_order": {"agree": 467, "disagree": 1, "too_close_to_tell": 28}, "mean_difference": 0.217, "mean_absolute_difference_as_percent_of_the_mean_size": 7.1, "mean_absolute_difference_in_changes_between_members_as_percent_of_their_mean_size": 8.8}, "DD-PBE0 against r²SCAN": {"on_each_member's_sign": {"agree": 32, "disagree": 0}, "on_each_pair's_order": {"agree": 464, "disagree": 4, "too_close_to_tell": 28}, "mean_difference": 1.12, "mean_absolute_difference_as_percent_of_the_mean_size": 36.5, "mean_absolute_difference_in_changes_between_members_as_percent_of_their_mean_size": 11.1}, "HISS against r²SCAN": {"on_each_member's_sign": {"agree": 32, "disagree": 0}, "on_each_pair's_order": {"agree": 449, "disagree": 17, "too_close_to_tell": 30}, "mean_difference": 1.26, "mean_absolute_difference_as_percent_of_the_mean_size": 41.1, "mean_absolute_difference_in_changes_between_members_as_percent_of_their_mean_size": 23.5}, "HSE06, relaxed against r²SCAN": {"on_each_member's_sign": {"agree": 32, "disagree": 0}, "on_each_pair's_order": {"agree": 463, "disagree": 1, "too_close_to_tell": 32}, "mean_difference": 0.296, "mean_absolute_difference_as_percent_of_the_mean_size": 9.7, "mean_absolute_difference_in_changes_between_members_as_percent_of_their_mean_size": 9.5}}}, {"quantity": "the formation energy at charge 0, in eV", "methods_and_checks": ["Plane-wave PAW DFT, in periodic amorphous cells of about 72 metal atoms that a learned potential quenched and r²SCAN relaxed. r²SCAN found the structures, and the hybrids are single points there. DD-PBE0 has 1/ε∞ of exact exchange, and HISS is a double range-separated hybrid. \"HSE06, relaxed\" is no single point, but has each structure converged again in HSE06. At each charge DFT relaxed starting structures about the site, and for a full shell that stayed there a learned potential proposed more. The lowest form at the site was taken, which needn't be the lowest in the cell. Where hops were searched, it then settled, step by step, into any lower minimum that it reaches with its electrons kept, either over less than 0.2 eV or, if that minimum is no hop away, by a way no higher than its lowest hop. Values are for the settled form unless they say otherwise. A vacancy lies at that O site of the perfect film which is left over when all O are matched to those by the least movement, so it can move while trapped electrons stay on some of the same metals. An ionised one often settles at another site, and its main level then includes that move. Annealing, which wasn't done, would let an ionised one find lower sites and the glass close up further about it, and so raise its levels. A formation energy has the Fermi level at the conduction edge, counts O from ½O₂ and H from ½H₂ at rest, and has Kumagai and Oba's correction for a charge's images. A level (q/q′) is the Fermi level at which those charges tie. Levels are counted from the same method's conduction edge in the perfect cell, with its atoms at rest, so a negative one is in the gap and a positive one in the band. A site that has no such form, as one that traps nothing, has no value. From each method's conduction edge, 29 levels lay on average 0.57 eV higher in r²SCAN than in the RPA with G₀W₀'s edge, and 0.40 higher in HSE06 (19 and 14% of G₀W₀'s gap). DD-PBE0's and HISS's differed from the RPA's by 2 and 5% of it (root mean squares), though their gaps are 17% wider. In a larger sample r²SCAN's offset from the RPA was about 60% greater in Ga₂O₃ than in In-rich films, and HSE06's 35% (from seven and eight levels), so both probably understate a fall in levels with Ga. Shallow forms may ionise in a larger cell, and are commonest in films with little Ga. We found no measured thermodynamic level or formation energy of this defect in an amorphous film, so those and their trends with composition are unchecked. In crystalline ZnO, each method makes the vacancy deep, with no stable +1 charge, as is observed. Its filled level's depth there was 32% (1.0 eV) less than its absorption peak's energy in HSE06, which misses our bar of 0.8 eV, and 9 to 11% less in DD-PBE0 and HISS. With no bar set, 53 neutral vacancies' filled levels in amorphous InGaZnO₄ were compared with the mean optical depths of states in two sorts of transistor, which were put down to vacancies only by comparison with DFT. On average HSE06's were 17 and 31% too shallow, DD-PBE0's 36 and 13% too deep, and HISS's within 15%. HSE06's gap of amorphous InGaZnO₄ is 21% under measured ones, and DD-PBE0's and HISS's are 8 to 9% over."], "members": [{"member": "cell 1, site 162 (InGa2)", "r²SCAN": 4.07, "HSE06": 3.9, "DD-PBE0": 3.98, "HISS": 4.37, "HSE06, relaxed": 3.9}, {"member": "cell 1, site 167 (InGa2Zn)", "note": "Its own metals are InGa3.", "r²SCAN": 2.86, "HSE06": 2.55, "DD-PBE0": 2.59, "HISS": 2.82, "HSE06, relaxed": 2.51}, {"member": "cell 1, site 82 (In2GaZn)", "r²SCAN": 3.43, "HSE06": 3.26, "DD-PBE0": 3.36, "HISS": 3.81, "HSE06, relaxed": 3.25}, {"member": "cell 1, site 86 (InGa2)", "note": "Its defect led to a lower form of the cell.", "r²SCAN": 3.4, "HSE06": 3.2, "DD-PBE0": 3.26, "HISS": 3.57, "HSE06, relaxed": 3.19}, {"member": "cell 2, site 117 (InGa2)", "note": "Its defect led to a lower form of the cell.", "r²SCAN": 3.79, "HSE06": 3.68, "DD-PBE0": 3.76, "HISS": 4.15, "HSE06, relaxed": 3.64}, {"member": "cell 2, site 132 (InGaZn)", "r²SCAN": 3.41, "HSE06": 3.14, "DD-PBE0": 3.19, "HISS": 3.5, "HSE06, relaxed": 3.14}, {"member": "cell 2, site 158 (In2Ga)", "note": "Its trapped form is shallow in r²SCAN.", "r²SCAN": 3.12, "HSE06": 3.03, "DD-PBE0": 3.18, "HISS": 3.63, "HSE06, relaxed": 3.01}, {"member": "cell 2, site 93 (InGa2)", "r²SCAN": 3.1, "HSE06": 2.88, "DD-PBE0": 2.94, "HISS": 3.22, "HSE06, relaxed": 2.88}, {"member": "cell 3, site 101 (Ga2Zn)", "r²SCAN": 3.7, "HSE06": 3.43, "DD-PBE0": 3.46, "HISS": 3.64, "HSE06, relaxed": 3.45}, {"member": "cell 3, site 127 (InGa2Zn)", "r²SCAN": 4.39, "HSE06": 4.11, "DD-PBE0": 4.17, "HISS": 4.47, "HSE06, relaxed": 4.12}, {"member": "cell 3, site 137 (InGaZn2)", "r²SCAN": 3.87, "HSE06": 3.53, "DD-PBE0": 3.54, "HISS": 3.65, "HSE06, relaxed": 3.56}, {"member": "cell 3, site 169 (InGa2)", "r²SCAN": 3.64, "HSE06": 3.46, "DD-PBE0": 3.57, "HISS": 4.03, "HSE06, relaxed": 3.47}, {"member": "cell 4, site 146 (In2Ga2)", "r²SCAN": 4.32, "HSE06": 4.14, "DD-PBE0": 4.23, "HISS": 4.68, "HSE06, relaxed": 4.14}, {"member": "cell 4, site 163 (In2GaZn)", "r²SCAN": 3.3, "HSE06": 3.01, "DD-PBE0": 3.06, "HISS": 3.29, "HSE06, relaxed": 3.03}, {"member": "cell 4, site 168 (In2Ga)", "r²SCAN": 2.84, "HSE06": 2.63, "DD-PBE0": 2.69, "HISS": 3.02, "HSE06, relaxed": 2.63}, {"member": "cell 4, site 97 (In3Ga)", "r²SCAN": 3.5, "HSE06": 3.37, "DD-PBE0": 3.5, "HISS": 4.07, "HSE06, relaxed": 3.35}, {"member": "cell 5, site 104 (In2Ga2)", "note": "Its defect led to a lower form of the cell.", "r²SCAN": 4.56, "HSE06": 4.34, "DD-PBE0": 4.41, "HISS": 4.79, "HSE06, relaxed": 4.34}, {"member": "cell 5, site 122 (InGa2)", "r²SCAN": 4.06, "HSE06": 3.84, "DD-PBE0": 3.89, "HISS": 4.12, "HSE06, relaxed": 3.84}, {"member": "cell 5, site 133 (In2GaZn)", "r²SCAN": 3.4, "HSE06": 3.21, "DD-PBE0": 3.28, "HISS": 3.63, "HSE06, relaxed": 3.21}, {"member": "cell 5, site 98 (In3)", "r²SCAN": 3.31, "HSE06": 3.04, "DD-PBE0": 3.08, "HISS": 3.36, "HSE06, relaxed": 3.04}, {"member": "cell 6, site 103 (InGa2)", "note": "Its defect led to a lower form of the cell.", "r²SCAN": 3.9, "HSE06": 3.71, "DD-PBE0": 3.77, "HISS": 4.07, "HSE06, relaxed": 3.7}, {"member": "cell 6, site 116 (Ga2Zn)", "r²SCAN": 3.68, "HSE06": 3.59, "DD-PBE0": 3.65, "HISS": 3.99, "HSE06, relaxed": 3.58}, {"member": "cell 6, site 147 (InGa2)", "r²SCAN": 3.6, "HSE06": 3.45, "DD-PBE0": 3.51, "HISS": 3.85, "HSE06, relaxed": 3.44}, {"member": "cell 6, site 72 (InGa2)", "r²SCAN": 4.28, "HSE06": 4.13, "DD-PBE0": 4.22, "HISS": 4.62, "HSE06, relaxed": 4.13}, {"member": "cell 7, site 124 (InGa2)", "r²SCAN": 3.38, "HSE06": 3.22, "DD-PBE0": 3.28, "HISS": 3.63, "HSE06, relaxed": 3.25}, {"member": "cell 7, site 160 (In2GaZn)", "r²SCAN": 3.75, "HSE06": 3.55, "DD-PBE0": 3.62, "HISS": 3.97, "HSE06, relaxed": 3.56}, {"member": "cell 7, site 93 (In3)", "r²SCAN": 3.17, "HSE06": 2.93, "DD-PBE0": 3.0, "HISS": 3.34, "HSE06, relaxed": 2.94}, {"member": "cell 7, site 98 (Ga2Zn)", "note": "Its defect led to a lower form of the cell.", "r²SCAN": 4.26, "HSE06": 4.17, "DD-PBE0": 4.28, "HISS": 4.77, "HSE06, relaxed": 4.15}, {"member": "cell 8, site 117 (In2Ga2)", "r²SCAN": 4.06, "HSE06": 3.89, "DD-PBE0": 3.97, "HISS": 4.39, "HSE06, relaxed": 3.88}, {"member": "cell 8, site 119 (InGaZn)", "r²SCAN": 3.37, "HSE06": 3.13, "DD-PBE0": 3.21, "HISS": 3.56, "HSE06, relaxed": 3.15}, {"member": "cell 8, site 137 (In2Ga2)", "r²SCAN": 4.18, "HSE06": 3.94, "DD-PBE0": 4.01, "HISS": 4.33, "HSE06, relaxed": 3.95}, {"member": "cell 8, site 164 (In2Ga)", "r²SCAN": 3.4, "HSE06": 3.29, "DD-PBE0": 3.39, "HISS": 3.86, "HSE06, relaxed": 3.22}], "agreement": {"margin": 0.05, "all methods": {"on_each_member's_sign": {"agree": 32, "disagree": 0}, "on_each_pair's_order": {"agree": 410, "disagree": 28, "too_close_to_tell": 58}}, "HSE06 against r²SCAN": {"on_each_member's_sign": {"agree": 32, "disagree": 0}, "on_each_pair's_order": {"agree": 445, "disagree": 3, "too_close_to_tell": 48}, "mean_difference": -0.198, "mean_absolute_difference_as_percent_of_the_mean_size": 5.4, "mean_absolute_difference_in_changes_between_members_as_percent_of_their_mean_size": 14.6}, "DD-PBE0 against r²SCAN": {"on_each_member's_sign": {"agree": 32, "disagree": 0}, "on_each_pair's_order": {"agree": 438, "disagree": 8, "too_close_to_tell": 50}, "mean_difference": -0.127, "mean_absolute_difference_as_percent_of_the_mean_size": 3.6, "mean_absolute_difference_in_changes_between_members_as_percent_of_their_mean_size": 19.6}, "HISS against r²SCAN": {"on_each_member's_sign": {"agree": 32, "disagree": 0}, "on_each_pair's_order": {"agree": 411, "disagree": 28, "too_close_to_tell": 57}, "mean_difference": 0.222, "mean_absolute_difference_as_percent_of_the_mean_size": 6.6, "mean_absolute_difference_in_changes_between_members_as_percent_of_their_mean_size": 39.2}, "HSE06, relaxed against r²SCAN": {"on_each_member's_sign": {"agree": 32, "disagree": 0}, "on_each_pair's_order": {"agree": 448, "disagree": 1, "too_close_to_tell": 47}, "mean_difference": -0.202, "mean_absolute_difference_as_percent_of_the_mean_size": 5.5, "mean_absolute_difference_in_changes_between_members_as_percent_of_their_mean_size": 12.6}}}, {"quantity": "the barrier of the lowest hop found at charge +2 (the vacancy moves), in eV", "methods_and_checks": ["Plane-wave PAW DFT, in periodic amorphous cells of about 72 metal atoms that a learned potential quenched and r²SCAN relaxed. r²SCAN found the structures, and the hybrids are single points there. DD-PBE0 has 1/ε∞ of exact exchange, and HISS is a double range-separated hybrid. \"HSE06, relaxed\" is no single point, but has each structure converged again in HSE06. At each charge DFT relaxed starting structures about the site, and for a full shell that stayed there a learned potential proposed more. The lowest form at the site was taken, which needn't be the lowest in the cell. Where hops were searched, it then settled, step by step, into any lower minimum that it reaches with its electrons kept, either over less than 0.2 eV or, if that minimum is no hop away, by a way no higher than its lowest hop. Values are for the settled form unless they say otherwise. A vacancy lies at that O site of the perfect film which is left over when all O are matched to those by the least movement, so it can move while trapped electrons stay on some of the same metals. An ionised one often settles at another site, and its main level then includes that move. Annealing, which wasn't done, would let an ionised one find lower sites and the glass close up further about it, and so raise its levels. A hop moves an O or H by over 1.5 Å to another site, or changes what an H is bonded to. It keeps any trapped electrons at every minimum and saddle on its way, and in r²SCAN has a barrier back of at least 0.15 eV. Its barrier is r²SCAN's highest saddle over the start, with no zero-point energy or correction for images. Where it has several, those within 0.1 eV of that one were tested too, and some lower ones, as where its prefactor is large. Its rate adds the waiting time over any of them that lengthens the wait by a quarter or more in some method. An untested one may still be the slowest. A rate is along that one way, and counts no time in any minimum but the start. A hop's end may fall further. A single hop may be undone, so these aren't the activation energies of diffusion. A hop is a site's lowest of its sort in r²SCAN, even where the defect would sooner ionise. A site has no value where none of that sort was converged, and may have none where its search suggests a lower one, so those that have one needn't be typical. Nor has it one in a method in which the hop is shallow, with a filled level at its start or a counted saddle over the conduction edge or within 0.3 eV of it. Against the RPA at the same structures, 36 barriers of defects with H were on average 12% lower in r²SCAN, and 7 to 8% in HSE06 and DD-PBE0, while HISS's scattered by 12%. For 24 of bare vacancies, the root mean square difference was 5% in HSE06 and DD-PBE0, 10% in r²SCAN and 14% in HISS. Converged again in cells eight times as large, in r²SCAN at the lower cutoff, 61 barriers moved by 0.10 eV (root mean square; 12% of their mean), and most where the defect rearranges the film widely. Nine more had saddles whose filled level lay over r²SCAN's conduction edge or within 0.3 eV of it, and at least four of those ionised. Even with their electrons kept at the defect, the nine fell by 25% on average (17% in HSE06 at those structures), and two by over 75%. We found no measured barrier or rate that is known to be this defect's, so these values are unchecked. Models of films' anneals and transistors' drift that were built on like calculations have missed their tests against measurements."], "members": [{"member": "cell 1, site 162 (InGa2)", "r²SCAN": 0.41, "HSE06": 0.45, "DD-PBE0": 0.45, "HISS": 0.45, "HSE06, relaxed": 0.48}, {"member": "cell 1, site 167 (InGa2Zn)", "r²SCAN": 0.39, "HSE06": 0.38, "DD-PBE0": 0.39, "HISS": 0.45, "HSE06, relaxed": 0.38}, {"member": "cell 1, site 82 (In2GaZn)", "r²SCAN": 0.96, "HSE06": 1.04, "DD-PBE0": 1.08, "HISS": 1.26, "HSE06, relaxed": 1.05}, {"member": "cell 1, site 86 (InGa2)", "note": "Its defect led to a lower form of the cell.", "r²SCAN": 2.29, "HSE06": 2.37, "DD-PBE0": 2.39, "HISS": 2.46, "HSE06, relaxed": 2.37}, {"member": "cell 2, site 117 (InGa2)", "note": "Its own metals are Ga2Zn. Its defect led to a lower form of the cell.", "r²SCAN": 0.62, "HSE06": 0.5, "DD-PBE0": 0.48, "HISS": 0.41, "HSE06, relaxed": 0.5}, {"member": "cell 2, site 132 (InGaZn)", "r²SCAN": 0.45, "HSE06": 0.48, "DD-PBE0": 0.51, "HISS": 0.6, "HSE06, relaxed": 0.48}, {"member": "cell 2, site 158 (In2Ga)", "note": "Its own metals are InGa2.", "r²SCAN": 0.53, "HSE06": 0.49, "DD-PBE0": 0.49, "HISS": 0.54, "HSE06, relaxed": 0.49}, {"member": "cell 2, site 93 (InGa2)", "r²SCAN": 0.45, "HSE06": 0.4, "DD-PBE0": 0.37, "HSE06, relaxed": 0.38}, {"member": "cell 3, site 101 (Ga2Zn)", "r²SCAN": 0.92, "HSE06": 0.88, "DD-PBE0": 0.9, "HISS": 0.96, "HSE06, relaxed": 0.88}, {"member": "cell 3, site 127 (InGa2Zn)", "note": "Its own metals are InGa2.", "r²SCAN": 1.58, "HSE06": 1.66, "DD-PBE0": 1.7, "HISS": 1.85, "HSE06, relaxed": 1.66}, {"member": "cell 3, site 137 (InGaZn2)", "note": "Its own metals are In2Ga2.", "r²SCAN": 0.4, "HISS": 0.5, "HSE06, relaxed": 0.4}, {"member": "cell 3, site 169 (InGa2)", "r²SCAN": 0.35, "HSE06": 0.31, "DD-PBE0": 0.33, "HISS": 0.45, "HSE06, relaxed": 0.29}, {"member": "cell 4, site 146 (In2Ga2)", "r²SCAN": 0.71, "HSE06": 0.6, "DD-PBE0": 0.58, "HISS": 0.48, "HSE06, relaxed": 0.66}, {"member": "cell 4, site 163 (In2GaZn)", "r²SCAN": 0.23, "HSE06": 0.24, "DD-PBE0": 0.24, "HSE06, relaxed": 0.23}, {"member": "cell 4, site 168 (In2Ga)", "r²SCAN": 0.2, "HSE06": 0.14, "DD-PBE0": 0.13, "HISS": 0.1, "HSE06, relaxed": 0.21}, {"member": "cell 4, site 97 (In3Ga)", "r²SCAN": 0.69, "HSE06": 0.6, "DD-PBE0": 0.57, "HSE06, relaxed": 0.61}, {"member": "cell 5, site 104 (In2Ga2)", "note": "Its defect led to a lower form of the cell.", "r²SCAN": 0.26, "HSE06": 0.27, "DD-PBE0": 0.27, "HISS": 0.27, "HSE06, relaxed": 0.27}, {"member": "cell 5, site 122 (InGa2)", "note": "Its own metals are In4.", "r²SCAN": 0.6, "HSE06": 0.6, "DD-PBE0": 0.61, "HISS": 0.65, "HSE06, relaxed": 0.59}, {"member": "cell 5, site 133 (In2GaZn)", "r²SCAN": 0.95, "HSE06": 1.01, "DD-PBE0": 1.03, "HISS": 1.08, "HSE06, relaxed": 1.01}, {"member": "cell 5, site 98 (In3)", "note": "Its own metals are In4.", "r²SCAN": 0.72, "HSE06": 0.73, "DD-PBE0": 0.73, "HISS": 0.72, "HSE06, relaxed": 0.73}, {"member": "cell 6, site 103 (InGa2)", "note": "Its defect led to a lower form of the cell.", "r²SCAN": 0.23, "HSE06": 0.19, "DD-PBE0": 0.18, "HISS": 0.17, "HSE06, relaxed": 0.19}, {"member": "cell 6, site 147 (InGa2)", "r²SCAN": 0.54, "HSE06": 0.54, "DD-PBE0": 0.55, "HISS": 0.55, "HSE06, relaxed": 0.55}, {"member": "cell 6, site 72 (InGa2)", "r²SCAN": 0.54, "HSE06": 0.52, "DD-PBE0": 0.51, "HISS": 0.5, "HSE06, relaxed": 0.53}, {"member": "cell 7, site 124 (InGa2)", "r²SCAN": 0.35, "DD-PBE0": 0.3, "HISS": 0.23, "HSE06, relaxed": 0.34}, {"member": "cell 7, site 160 (In2GaZn)", "r²SCAN": 0.82, "HSE06": 1.03, "DD-PBE0": 1.09, "HISS": 1.23, "HSE06, relaxed": 1.01}, {"member": "cell 7, site 93 (In3)", "note": "Its own metals are InGaZn.", "r²SCAN": 0.92, "HSE06": 0.88, "DD-PBE0": 0.88, "HISS": 0.8, "HSE06, relaxed": 0.88}, {"member": "cell 7, site 98 (Ga2Zn)", "note": "Its defect led to a lower form of the cell.", "r²SCAN": 0.67, "HSE06": 0.65, "DD-PBE0": 0.66, "HISS": 0.7, "HSE06, relaxed": 0.66}, {"member": "cell 8, site 117 (In2Ga2)", "note": "Its own metals are InGa2Zn.", "r²SCAN": 0.36, "HSE06": 0.46, "DD-PBE0": 0.49, "HISS": 0.59, "HSE06, relaxed": 0.43}, {"member": "cell 8, site 119 (InGaZn)", "note": "Its own metals are In2GaZn.", "r²SCAN": 0.24}, {"member": "cell 8, site 137 (In2Ga2)", "r²SCAN": 0.6, "HSE06": 0.62, "DD-PBE0": 0.62, "HISS": 0.6, "HSE06, relaxed": 0.63}, {"member": "cell 8, site 164 (In2Ga)", "note": "Its own metals are InGa2.", "r²SCAN": 0.6, "HSE06": 0.59, "DD-PBE0": 0.58, "HISS": 0.57, "HSE06, relaxed": 0.59}]}, {"quantity": "the barrier of the lowest hop found at charge 0 (the vacancy moves), in eV", "methods_and_checks": ["Plane-wave PAW DFT, in periodic amorphous cells of about 72 metal atoms that a learned potential quenched and r²SCAN relaxed. r²SCAN found the structures, and the hybrids are single points there. DD-PBE0 has 1/ε∞ of exact exchange, and HISS is a double range-separated hybrid. \"HSE06, relaxed\" is no single point, but has each structure converged again in HSE06. At each charge DFT relaxed starting structures about the site, and for a full shell that stayed there a learned potential proposed more. The lowest form at the site was taken, which needn't be the lowest in the cell. Where hops were searched, it then settled, step by step, into any lower minimum that it reaches with its electrons kept, either over less than 0.2 eV or, if that minimum is no hop away, by a way no higher than its lowest hop. Values are for the settled form unless they say otherwise. A vacancy lies at that O site of the perfect film which is left over when all O are matched to those by the least movement, so it can move while trapped electrons stay on some of the same metals. An ionised one often settles at another site, and its main level then includes that move. Annealing, which wasn't done, would let an ionised one find lower sites and the glass close up further about it, and so raise its levels. A hop moves an O or H by over 1.5 Å to another site, or changes what an H is bonded to. It keeps any trapped electrons at every minimum and saddle on its way, and in r²SCAN has a barrier back of at least 0.15 eV. Its barrier is r²SCAN's highest saddle over the start, with no zero-point energy or correction for images. Where it has several, those within 0.1 eV of that one were tested too, and some lower ones, as where its prefactor is large. Its rate adds the waiting time over any of them that lengthens the wait by a quarter or more in some method. An untested one may still be the slowest. A rate is along that one way, and counts no time in any minimum but the start. A hop's end may fall further. A single hop may be undone, so these aren't the activation energies of diffusion. A hop is a site's lowest of its sort in r²SCAN, even where the defect would sooner ionise. A site has no value where none of that sort was converged, and may have none where its search suggests a lower one, so those that have one needn't be typical. Nor has it one in a method in which the hop is shallow, with a filled level at its start or a counted saddle over the conduction edge or within 0.3 eV of it. Against the RPA at the same structures, 36 barriers of defects with H were on average 12% lower in r²SCAN, and 7 to 8% in HSE06 and DD-PBE0, while HISS's scattered by 12%. For 24 of bare vacancies, the root mean square difference was 5% in HSE06 and DD-PBE0, 10% in r²SCAN and 14% in HISS. Converged again in cells eight times as large, in r²SCAN at the lower cutoff, 61 barriers moved by 0.10 eV (root mean square; 12% of their mean), and most where the defect rearranges the film widely. Nine more had saddles whose filled level lay over r²SCAN's conduction edge or within 0.3 eV of it, and at least four of those ionised. Even with their electrons kept at the defect, the nine fell by 25% on average (17% in HSE06 at those structures), and two by over 75%. We found no measured barrier or rate that is known to be this defect's, so these values are unchecked. Models of films' anneals and transistors' drift that were built on like calculations have missed their tests against measurements."], "members": [{"member": "cell 1, site 162 (InGa2)", "note": "In r²SCAN it would probably ionise first.", "HSE06": 1.96, "DD-PBE0": 2.07, "HISS": 2.37, "HSE06, relaxed": 1.95}, {"member": "cell 1, site 167 (InGa2Zn)", "note": "Its own metals are InGa3. In r²SCAN it would probably ionise first.", "DD-PBE0": 2.16, "HISS": 2.5, "HSE06, relaxed": 2.03}, {"member": "cell 1, site 86 (InGa2)", "note": "Its defect led to a lower form of the cell. In r²SCAN it would probably ionise first.", "r²SCAN": 2.67, "HSE06": 2.79, "DD-PBE0": 2.85, "HISS": 3.09, "HSE06, relaxed": 2.78}, {"member": "cell 2, site 132 (InGaZn)", "note": "In r²SCAN it would probably ionise first.", "HSE06": 1.72, "DD-PBE0": 1.87, "HISS": 2.17, "HSE06, relaxed": 1.72}, {"member": "cell 2, site 158 (In2Ga)", "note": "In r²SCAN it would probably ionise first.", "DD-PBE0": 1.42, "HISS": 1.4, "HSE06, relaxed": 1.48}, {"member": "cell 3, site 137 (InGaZn2)", "DD-PBE0": 1.12}, {"member": "cell 4, site 146 (In2Ga2)", "note": "In r²SCAN it would probably ionise first.", "HSE06": 1.23, "DD-PBE0": 1.31, "HISS": 1.47}, {"member": "cell 4, site 163 (In2GaZn)", "note": "In r²SCAN it would probably ionise first.", "DD-PBE0": 2.08, "HISS": 2.39}, {"member": "cell 4, site 168 (In2Ga)", "HSE06": 1.74, "DD-PBE0": 1.88, "HISS": 2.2, "HSE06, relaxed": 1.74}, {"member": "cell 5, site 104 (In2Ga2)", "note": "Its defect led to a lower form of the cell. In r²SCAN it would probably ionise first.", "HSE06": 2.26, "DD-PBE0": 2.39, "HISS": 2.76, "HSE06, relaxed": 2.26}, {"member": "cell 5, site 122 (InGa2)", "note": "In r²SCAN it would probably ionise first.", "DD-PBE0": 1.51, "HISS": 2.04, "HSE06, relaxed": 1.3}, {"member": "cell 6, site 103 (InGa2)", "note": "Its defect led to a lower form of the cell. In r²SCAN it would probably ionise first.", "r²SCAN": 1.23, "HSE06": 1.33, "DD-PBE0": 1.38, "HISS": 1.63, "HSE06, relaxed": 1.33}, {"member": "cell 6, site 116 (Ga2Zn)", "note": "In r²SCAN it would probably ionise first.", "HSE06": 1.89, "DD-PBE0": 2.05, "HISS": 2.44, "HSE06, relaxed": 1.89}, {"member": "cell 6, site 147 (InGa2)", "note": "In r²SCAN it would probably ionise first.", "HSE06": 1.56, "DD-PBE0": 1.66, "HISS": 1.83}, {"member": "cell 6, site 72 (InGa2)", "note": "In r²SCAN it would probably ionise first.", "r²SCAN": 1.26, "HSE06": 1.23, "DD-PBE0": 1.24, "HISS": 1.27, "HSE06, relaxed": 1.24}, {"member": "cell 7, site 124 (InGa2)", "note": "In r²SCAN it would probably ionise first.", "DD-PBE0": 2.46}, {"member": "cell 7, site 93 (In3)", "note": "In r²SCAN it would probably ionise first.", "DD-PBE0": 2.41, "HISS": 2.77, "HSE06, relaxed": 2.24}, {"member": "cell 7, site 98 (Ga2Zn)", "note": "Its defect led to a lower form of the cell. In r²SCAN it would probably ionise first.", "DD-PBE0": 2.06}, {"member": "cell 8, site 119 (InGaZn)", "note": "In r²SCAN it would probably ionise first.", "HSE06": 2.64, "DD-PBE0": 2.75, "HISS": 2.97, "HSE06, relaxed": 2.64}, {"member": "cell 8, site 137 (In2Ga2)", "note": "In r²SCAN it would probably ionise first.", "r²SCAN": 1.88, "HSE06": 1.97, "DD-PBE0": 2.01, "HISS": 2.17, "HSE06, relaxed": 1.9}, {"member": "cell 8, site 164 (In2Ga)"}]}]}